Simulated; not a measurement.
{"series": "Capture at the levels of Al_Ga–Be_Ga in β-Ga₂O₃", "what_changes": "the charge", "about": "These values are gathered from the members' own records, and the series may have further members that aren't given here. A pair of members is compared in the methods that have both. The methods disagree on it if two put it in opposite orders, each by more than any stated margin, and it's otherwise too close to tell if one is within that margin. Signs are counted likewise. A percentage is null where the mean size is within the margin. Agreement between methods doesn't show that they're right.", "quantities": [{"quantity": "the level above the valence band, in eV", "methods_and_checks": ["DFT, in supercells of 120 to 224 sites, with the screened hybrid HSE06, r²SCAN with 1/ε∞ of exact exchange (DD-r²SCAN), the middle-range hybrid HISS and plain r²SCAN. Each has its own band edges and its own curves, along the line between the two charges' minima. A small v is a vacancy. HSE06's levels passed their lab check, missing 55 measured ones, mostly in Si, Ge and GaN, by 0.13 eV on average (10% of the gap), while HISS's and r²SCAN's failed it. HSE06's differences within a host missed by 0.14 eV, nearly their own mean size, its only three in oxides were about 0.4 eV too shallow, and no gate oxide or silicon nitride was checked."], "members": [{"member": "(+1/0)", "note": "It lies on site 1 of Ga's 2 kinds (4 O at a mean 1.84 Å in the crystal) and site 2 of Ga's 2 kinds (6 O at a mean 2.00 Å in the crystal). It's outside the gap in r²SCAN.", "HSE06": 0.58, "DD-r²SCAN": 1.33, "HISS": 1.14, "r²SCAN": -0.07}, {"member": "(0/-1)", "note": "It lies on site 1 of Ga's 2 kinds (4 O at a mean 1.84 Å in the crystal) and site 2 of Ga's 2 kinds (6 O at a mean 2.00 Å in the crystal). Its own record has further notes.", "HSE06": 1.22, "DD-r²SCAN": 2.06, "HISS": 1.89, "r²SCAN": 0.41}], "agreement": {"margin": 0.03, "all methods": {"on_each_pair's_order": {"disagree": 0}}, "DD-r²SCAN against HSE06": {"on_each_member's_sign": {"agree": 2, "disagree": 0}, "on_each_pair's_order": {"disagree": 0}, "mean_difference": 0.795, "mean_absolute_difference_as_percent_of_the_mean_size": 88.3, "mean_absolute_difference_in_changes_between_members_as_percent_of_their_mean_size": 14.1}, "HISS against HSE06": {"on_each_member's_sign": {"agree": 2, "disagree": 0}, "on_each_pair's_order": {"disagree": 0}, "mean_difference": 0.615, "mean_absolute_difference_as_percent_of_the_mean_size": 68.3, "mean_absolute_difference_in_changes_between_members_as_percent_of_their_mean_size": 17.2}, "r²SCAN against HSE06": {"on_each_pair's_order": {"disagree": 0}, "mean_difference": -0.73, "mean_absolute_difference_as_percent_of_the_mean_size": 81.1, "mean_absolute_difference_in_changes_between_members_as_percent_of_their_mean_size": 25.0}}}, {"quantity": "the mean of the two charges' relaxation energies, in eV", "methods_and_checks": ["DFT, in supercells of 120 to 224 sites, with the screened hybrid HSE06, r²SCAN with 1/ε∞ of exact exchange (DD-r²SCAN), the middle-range hybrid HISS and plain r²SCAN. Each has its own band edges and its own curves, along the line between the two charges' minima. A small v is a vacancy. These missed their lab check: 20 in HSE06, mostly in GaN, were too large by 0.17 eV on average (53% of their mean), as an offset and not a factor, though changes within a host were good to 28%."], "members": [{"member": "(+1/0)", "note": "It lies on site 1 of Ga's 2 kinds (4 O at a mean 1.84 Å in the crystal) and site 2 of Ga's 2 kinds (6 O at a mean 2.00 Å in the crystal). HSE06's and r²SCAN's rest on an extended curve.", "HSE06": 1.2, "DD-r²SCAN": 1.44, "HISS": 1.54}, {"member": "(0/-1)", "note": "It lies on site 1 of Ga's 2 kinds (4 O at a mean 1.84 Å in the crystal) and site 2 of Ga's 2 kinds (6 O at a mean 2.00 Å in the crystal). Its own record has further notes. r²SCAN's rests on an extended curve.", "DD-r²SCAN": 1.66, "HISS": 1.77, "r²SCAN": 0.95}]}, {"quantity": "the classical barrier to capturing an electron, in eV, where the level is in the gap and the curves give one under 2.5", "methods_and_checks": ["DFT, in supercells of 120 to 224 sites, with the screened hybrid HSE06, r²SCAN with 1/ε∞ of exact exchange (DD-r²SCAN), the middle-range hybrid HISS and plain r²SCAN. Each has its own band edges and its own curves, along the line between the two charges' minima. A small v is a vacancy. These missed their lab check: half of 16 in HSE06 were 0.12 to 2.3 eV where the measured activation energy is under 0.09, so a high one doesn't show that the real capture is slow."], "members": [{"member": "(+1/0)", "note": "It lies on site 1 of Ga's 2 kinds (4 O at a mean 1.84 Å in the crystal) and site 2 of Ga's 2 kinds (6 O at a mean 2.00 Å in the crystal). HSE06's, DD-r²SCAN's and HISS's rest on an extended curve."}, {"member": "(0/-1)", "note": "It lies on site 1 of Ga's 2 kinds (4 O at a mean 1.84 Å in the crystal) and site 2 of Ga's 2 kinds (6 O at a mean 2.00 Å in the crystal). Its own record has further notes."}]}, {"quantity": "the classical barrier to capturing a hole, in eV, where the level is in the gap and the curves give one under 2.5", "methods_and_checks": ["DFT, in supercells of 120 to 224 sites, with the screened hybrid HSE06, r²SCAN with 1/ε∞ of exact exchange (DD-r²SCAN), the middle-range hybrid HISS and plain r²SCAN. Each has its own band edges and its own curves, along the line between the two charges' minima. A small v is a vacancy. These missed their lab check: half of 16 in HSE06 were 0.12 to 2.3 eV where the measured activation energy is under 0.09, so a high one doesn't show that the real capture is slow."], "members": [{"member": "(+1/0)", "note": "It lies on site 1 of Ga's 2 kinds (4 O at a mean 1.84 Å in the crystal) and site 2 of Ga's 2 kinds (6 O at a mean 2.00 Å in the crystal). HSE06's and DD-r²SCAN's rest on an extended curve.", "HSE06": 0.07, "DD-r²SCAN": 0.0, "HISS": 0.02}, {"member": "(0/-1)", "note": "It lies on site 1 of Ga's 2 kinds (4 O at a mean 1.84 Å in the crystal) and site 2 of Ga's 2 kinds (6 O at a mean 2.00 Å in the crystal). Its own record has further notes. HSE06's, DD-r²SCAN's, HISS's and r²SCAN's rest on an extended curve.", "HSE06": 0.0, "DD-r²SCAN": 0.03, "HISS": 0.01, "r²SCAN": 0.03}], "agreement": {"margin": 0.03, "all methods": {"on_each_member's_sign": {"agree": 0, "disagree": 0, "too_close_to_tell": 2}, "on_each_pair's_order": {"agree": 0, "disagree": 0}}, "DD-r²SCAN against HSE06": {"on_each_member's_sign": {"agree": 0, "disagree": 0, "too_close_to_tell": 2}, "on_each_pair's_order": {"agree": 0, "disagree": 0}, "mean_difference": -0.02, "mean_absolute_difference_as_percent_of_the_mean_size": 142.9, "mean_absolute_difference_in_changes_between_members_as_percent_of_their_mean_size": 142.9}, "HISS against HSE06": {"on_each_member's_sign": {"agree": 0, "disagree": 0, "too_close_to_tell": 2}, "on_each_pair's_order": {"agree": 0, "disagree": 0}, "mean_difference": -0.02, "mean_absolute_difference_as_percent_of_the_mean_size": 85.7, "mean_absolute_difference_in_changes_between_members_as_percent_of_their_mean_size": 85.7}}}]}